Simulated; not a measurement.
{"formula": "TlTe2O6", "space_group": "Fd-3m", "property": "Bader charges", "method": {"name": "r²SCAN, with Bader's analysis of the density", "program": "our DFT code", "known_error": "In our tests on over 100 crystals, our DFT code's and VASP's mean charges of an element differed by 0.01 e in the median, and by about 0.3 e at most, in perchlorates, where our DFT code's match a calculation with all the electrons."}, "notes": ["A Bader charge is not an oxidation state: in a salt it's usually smaller, and in an alloy it also counts how the atoms share the space.", "Our own script averages the atoms' charges, and gives any maximum of the density on a bond between two like atoms of a non-metal or metalloid to those atoms.", "Electrons between the atoms, as in an electride, count as an atom's unless the density has a maximum there.", "The values leave out spin–orbit coupling."], "caution": "The crystal's structure or ground state is in some doubt; see the notes after the results.", "values": {"mean_charges_e": {"Tl": 0.88, "Te": 3.23, "O": -1.22}, "mean_basin_volumes_Å3": {"Tl": 33.5, "Te": 9.5, "O": 14.7}}, "structure": {"origin_choice": 2, "cell": {"a": 10.394}, "sites": [["Tl", "8a", 0.125, 0.125, 0.125], ["Te", "16d", 0.5, 0.5, 0.5], ["O", "48f", 0.4317, 0.125, 0.125]], "relaxed_in": "r²SCAN", "starting_structure": "a calculated one from the Alexandria database"}, "ground_state": {"method": "r²SCAN", "program": "our DFT code", "energy_above_hull_meV_per_atom": 24, "magnetic_order": "none"}, "notes_on_the_results": {"notes": ["The remaining notes are on the crystal's structure and ground state.", "The crystal lies 24 meV per atom above another structure of this formula, one built by analogy with a form of KTe₂O₆, in space group C2/m.", "The ground state's bands, in r²SCAN, touch or overlap only slightly, and that functional can close a real gap."]}, "run_times": {"this_property": ["Our DFT code, r²SCAN single point with Bader charges (18 atoms, 5×5×5 k-mesh): 13 s on 4 vCPUs (Intel Xeon)."]}}